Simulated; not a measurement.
{"formula": "KBi", "space_group": "P2_1/c", "property": "orbital make-up of the electronic states", "method": {"name": "r²SCAN+rVV10, with Löwdin's projections of the states", "program": "our DFT code", "known_error": "In our tests on 61 crystals, our DFT code and VASP agreed within 0.05 eV on a centre and 1 point on a share nine times in ten, but another choice of orbitals often changes a share by 10 to 60% of itself, and typically moves a centre by 0.1 eV, or by 0.3 for an early metal's d and 0.7 for a metal's p."}, "notes": ["Our DFT code projects the states on free atoms' orbitals, made orthogonal by Löwdin's method, and our own script averages over energy, so counts and shares are approximate.", "A shell's centre is the mean energy of the middle 80% of its filled states, over all its element's atoms, and its marks are the means around their 10% and 90% points. Its count includes its share of the bonds, so a formally empty shell has one too.", "Energies are from the valence-band top, and states are counted down to −17 eV. A shell may have gaps between its marks, so its centre is a mean and needn't be a level. Weight in a distant band can pull a mark far out, and the centre too.", "The shares of the highest filled and the lowest empty state are means over any states that are degenerate with them. Those within 0.3 eV can differ, since a flatter band nearby can outweigh that state.", "The rest of the states lies in shells that aren't named, such as most elements' outer s, or in no orbital, as between the atoms. Most metals' empty p shells aren't projected on, so their neighbours' counts and shares take in part of that weight.", "These states are calculated without spin–orbit coupling, which would split Bi 6p, and could mix or swap the make-up of the band edges.", "The remaining notes are on the crystal's structure and ground state.", "The ground state's band edges weren't searched for again with spin–orbit coupling, so its gap with that may be too wide. The ground state's two gaps alone don't show whether spin–orbit coupling has inverted the bands.", "Without spin–orbit coupling, the gap in r²SCAN+rVV10 of a compound of Pb, Bi or Po can be far wider than the real one, as it is in PbTe and Bi₂Te₃.", "With spin–orbit coupling a gap in r²SCAN+rVV10 is usually too narrow, unless the bands are inverted, so it needn't be nearer the real one than the gap without."], "values": {"filled_shells": {"K 3p": {"electrons_per_atom": 6.0, "centre_eV": -14.9, "lower_mark_eV": -15.0, "upper_mark_eV": -14.8}, "Bi 6s": {"electrons_per_atom": 1.8, "centre_eV": -10.29, "lower_mark_eV": -11.7, "upper_mark_eV": -8.1}, "Bi 6p": {"electrons_per_atom": 3.8, "centre_eV": -1.67, "lower_mark_eV": -3.9, "upper_mark_eV": -0.4}}, "shares_within_0.3_eV_of_the_valence_band_top_percent": {"Bi 6p": 90, "Bi 6s": 1, "the rest": 8}, "shares_within_0.3_eV_of_the_conduction_band_bottom_percent": {"Bi 6p": 68, "Bi 6s": 9, "the rest": 24}, "shares_of_the_highest_filled_state_percent": {"Bi 6p": 91, "Bi 6s": 2, "the rest": 7}, "shares_of_the_lowest_empty_state_percent": {"Bi 6p": 66, "Bi 6s": 8, "the rest": 26}}, "structure": {"cell": {"a": 14.228, "b": 7.226, "c": 13.425, "beta": 113.77}, "sites": [["K", "4e", 0.1035, 0.2002, 0.4634], ["K", "4e", 0.1538, 0.5737, 0.6902], ["K", "4e", 0.3483, 0.6267, 0.0529], ["K", "4e", 0.3832, 0.133, 0.8566], ["Bi", "4e", 0.0808, 0.7044, 0.3894], ["Bi", "4e", 0.1102, 0.0669, 0.7286], ["Bi", "4e", 0.3862, 0.1154, 0.1277], ["Bi", "4e", 0.4244, 0.6463, 0.8175]], "relaxed_in": "r²SCAN+rVV10", "starting_structure": "a calculated one from the Materials Project"}, "ground_state": {"method": "r²SCAN+rVV10", "program": "our DFT code", "energy_above_hull_meV_per_atom": 0, "magnetic_order": "none"}, "notes_on_the_results": {"notes": ["The highest energy at which K 3p holds most of the states is −14.72 eV, and the next band begins 2.85 eV above that."]}, "run_times": {"this_property": ["Our DFT code, r²SCAN+rVV10 single point with density of states (32 atoms, 36 k-points, 200-point k-mesh for the density of states): 3.3 min on 16 vCPUs (AMD EPYC)."]}}